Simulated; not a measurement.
{"material": "amorphous SiO₂/largely crystalline HfO₂ with an oxide layer of 50% Mg and 50% W", "family": "dipole layers between amorphous silica and largely crystalline hafnia", "design": {"dopant": "Mg", "codopant": "W", "share": 50}, "added_cations_1e14_per_cm2": {"Mg": 3.63, "W": 3.63}, "method": "Learned potentials made this structure. NEP89 quenched the two films, and PET-MAD relaxed them, and then, with every mass set to 25 u, melted the middle of the stack at 5000 K, held it at 3200 K for 4.5 ps, cooled it to 1400 K in 9 ps and then to 100 K, and relaxed it. r²SCAN at 500 eV (PAW, Γ point, dipole correction) then relaxed it for up to 12 steps, towards 0.12 eV/Å. Atoms tagged 0 stayed where the potentials put them, and those tagged 2 moved as one body. The undoped stacks' and crystalline oxides' values were calculated beforehand in the DFT code, with the same PAW files. A threshold shift is the vacuum step of a blank, which is the same stack with a layer of HfO₂, less this stack's.", "check_against_measurements": "This method missed its check: for six elements, differences between mean shifts were 0.32 V off, where 0.25 was allowed and predicting no change gives 0.44. That supports a large change's direction, and not its size. The other quantities are unchecked. No measured shift was compared for W.", "limits": "There is no silicon channel, gate metal or fixed charge, and the layer was put at the interface by hand. The potentials have no explicit long-range electrostatics. PET-MAD's energies favour large dipoles more than r²SCAN's do, so it probably exaggerates differences between layers. The slab's free faces can set its gap. The melt's height is fixed by an assumed volume for each oxide, which the added thickness mostly repeats.", "note": "This is one small glass. Its step scatters from glass to glass by 0.6 to 1.2 V, depending on the layer, so only the mean of many is a prediction. A state's shares are as the DFT code divides it among the atoms, and another division would give other shares.", "zero_of_the_shifts": "The blank only adds HfO₂ to HfO₂, which should shift nothing, yet its vacuum step lies 0.26 ± 0.05 V from that of the stack with no layer, for an unknown cause. So the zero of these shifts is unsure by about that much, and those from the blank were mostly more negative than the measured ones. This layer's mean shift is negative from the blank and positive from the stack with no layer, so the calculation doesn't show which way it moves a threshold.", "threshold_shift_of_all_cells_V": {"mean": -0.218, "standard_error": 0.084, "cells": 128, "mean_from_the_stack_with_no_layer": 0.047}, "r2SCAN": {"vacuum_step_hafnia_less_silica_eV": -1.212, "slab_gap_eV": 3.245, "highest_filled_state_shares": {"O": 0.95, "Si": 0.03, "Hf": 0.0, "W": 0.0, "Mg": 0.02}, "lowest_empty_state_shares": {"O": 0.41, "Si": 0.0, "Hf": 0.09, "W": 0.49, "Mg": 0.01}, "threshold_shift_V": -0.643, "largest_force_left_eV_per_angstrom": 0.943, "dopants": {"Mg": {"effective_coordination_number": 4.02, "oxygen_bond_angstrom": 1.975, "share_of_its_oxygens_on_Si": 0.31, "share_of_its_oxygens_on_Hf": 0.23}, "W": {"effective_coordination_number": 4.23, "oxygen_bond_angstrom": 1.814, "share_of_its_oxygens_on_Si": 0.06, "share_of_its_oxygens_on_Hf": 0.5}}, "Si_O_Si_bridges": 46, "oxygens_on_one_Si": 4, "O_O_bonds": 0}, "structure_from_the_learned_potentials": {"cell_angstrom": [10.5, 10.5, 29.0], "elements": "O O O O O O O O O O Si O O Si O Si O Si Si Si O O Si O Si Si O O O O O O O O O Si Si Si Si O O O O Si Si Si Si O O O O O O Si O Si Si Si O Si Si O O O Si O O O O O O O Hf O O Hf O O O Hf Hf O Hf O Hf Hf Hf Hf O Hf O O Hf O O O Hf Hf Hf O O O O O O O O O O O O Hf Hf O Hf Hf O O O Hf O O Hf O O O O O Hf O O O O O O Hf O O Hf O O O O Hf W O O W O O O O O Mg O Mg W Mg Mg O O O O W O O O O", "tags": "000000101001100110010111001110000001011111110011010100101011101010111111111211222211112211212122112222211112221211221211111121212122122122112222111111111111111111111111", "positions_angstrom": [[5.554, 1.892, 6.006], [6.562, 4.452, 5.498], [10.26, 9.547, 7.444], [0.335, 1.472, 8.562], [4.855, 10.169, 7.371], [3.696, 0.195, 5.03], [10.193, 3.467, 11.047], [0.95, 10.071, 5.117], [1.044, 9.466, 12.789], [6.982, 8.707, 7.472], [5.445, 3.518, 6.301], [2.775, 7.603, 13.055], [4.699, 1.387, 11.152], [2.313, 3.588, 5.934], [0.058, 5.784, 7.709], [3.426, 7.235, 9.277], [0.172, 7.084, 12.345], [0.138, 5.9, 6.095], [1.889, 1.726, 8.166], [3.906, 8.12, 11.979], [4.656, 7.613, 8.276], [2.041, 7.178, 8.474], [1.16, 7.94, 13.303], [8.16, 3.921, 9.359], [2.177, 0.62, 5.49], [10.296, 10.442, 8.772], [4.81, 4.502, 12.07], [1.998, 0.983, 11.726], [7.6, 3.381, 11.85], [8.821, 9.131, 5.413], [3.919, 3.954, 5.843], [5.776, 3.847, 7.89], [0.394, 7.495, 5.745], [2.238, 0.575, 7.099], [6.264, 9.827, 5.23], [5.504, 10.402, 11.138], [7.304, 8.705, 5.858], [3.088, 1.759, 10.816], [0.716, 6.406, 9.016], [8.579, 8.506, 11.396], [8.79, 10.4, 9.444], [6.27, 5.522, 9.949], [3.215, 8.287, 10.509], [1.177, 4.122, 11.17], [7.601, 5.665, 5.941], [6.919, 4.729, 8.694], [8.504, 10.109, 11.035], [4.653, 9.547, 12.232], [7.612, 5.646, 7.563], [3.768, 5.814, 9.966], [9.173, 5.46, 5.494], [9.705, 0.411, 11.813], [2.057, 3.175, 7.482], [10.387, 9.056, 5.901], [0.763, 9.9, 10.011], [5.102, 0.3, 5.887], [5.034, 5.644, 10.981], [5.566, 8.991, 8.236], [1.161, 5.331, 10.114], [0.759, 10.452, 11.554], [8.649, 4.084, 10.927], [7.103, 7.134, 5.404], [5.097, 7.03, 11.86], [1.957, 2.213, 5.068], [9.495, 7.153, 11.214], [1.336, 4.87, 5.584], [5.644, 9.606, 9.737], [8.774, 5.717, 11.276], [1.482, 4.462, 12.716], [10.148, 7.37, 9.738], [2.979, 1.342, 9.278], [7.054, 0.193, 11.545], [5.034, 2.842, 18.507], [8.595, 7.8, 15.234], [1.223, 9.7, 19.616], [1.359, 7.246, 22.438], [3.232, 7.014, 18.336], [8.708, 6.2, 17.527], [8.358, 5.88, 23.913], [10.109, 4.581, 23.542], [4.861, 1.997, 22.44], [4.861, 5.877, 23.91], [10.3, 5.419, 19.869], [8.415, 1.737, 20.268], [1.594, 8.342, 18.163], [4.854, 8.242, 18.815], [6.607, 9.83, 23.54], [6.612, 4.584, 23.54], [1.0, 6.497, 17.048], [6.694, 0.263, 19.828], [6.607, 8.357, 22.148], [8.493, 4.408, 19.958], [1.358, 1.995, 22.442], [1.144, 7.043, 19.909], [1.358, 8.686, 23.963], [8.357, 0.628, 23.917], [1.486, 1.33, 17.137], [8.442, 2.959, 18.508], [10.107, 9.831, 23.54], [3.11, 3.107, 22.156], [10.109, 3.107, 22.154], [8.356, 8.687, 23.96], [4.862, 3.437, 23.967], [3.108, 1.687, 18.287], [10.12, 1.514, 18.169], [4.818, 6.927, 20.378], [9.89, 8.392, 17.466], [4.855, 0.628, 23.912], [10.109, 8.357, 22.15], [3.109, 8.358, 22.15], [10.433, 4.299, 18.088], [8.358, 7.245, 22.435], [3.049, 5.594, 19.831], [2.723, 1.266, 15.496], [4.858, 7.246, 22.436], [3.11, 4.581, 23.542], [1.394, 1.575, 20.396], [1.36, 5.876, 23.911], [8.554, 9.692, 19.783], [6.62, 5.484, 19.79], [6.682, 4.076, 18.31], [4.724, 4.434, 19.79], [10.19, 0.495, 19.906], [1.166, 9.96, 16.755], [8.36, 3.438, 23.967], [3.312, 9.494, 18.261], [10.106, 5.828, 21.955], [4.896, 9.695, 20.225], [8.359, 1.994, 22.442], [4.867, 1.701, 20.236], [1.358, 3.435, 23.97], [3.101, 0.579, 21.956], [4.155, 2.561, 13.567], [3.109, 5.83, 21.956], [10.104, 0.579, 21.957], [3.111, 0.376, 19.859], [4.858, 8.685, 23.964], [6.606, 0.579, 21.956], [8.135, 8.072, 18.561], [8.359, 6.961, 20.223], [1.356, 0.627, 23.914], [6.61, 5.829, 21.953], [6.612, 3.108, 22.153], [3.107, 9.832, 23.541], [4.435, 1.614, 15.118], [2.546, 3.274, 10.808], [1.443, 4.514, 20.319], [8.287, 1.974, 14.911], [6.552, 9.347, 18.302], [6.625, 2.11, 14.223], [10.086, 5.219, 15.282], [8.83, 0.326, 15.266], [2.348, 4.809, 15.227], [3.316, 4.384, 13.401], [8.35, 2.918, 16.409], [5.897, 2.883, 12.451], [9.672, 6.754, 16.126], [0.447, 3.846, 14.201], [10.125, 9.447, 15.645], [9.489, 2.656, 13.84], [0.648, 7.895, 14.83], [2.745, 4.389, 17.935], [0.852, 2.972, 16.094], [1.424, 4.648, 16.793], [5.169, 0.061, 15.145], [4.905, 2.727, 16.464], [6.403, 6.881, 18.38], [6.711, 1.621, 18.369]]}, "structure_after_r2SCAN": {"cell_angstrom": [10.5, 10.5, 29.0], "elements": "O O O O O O O O O O Si O O Si O Si O Si Si Si O O Si O Si Si O O O O O O O O O Si Si Si Si O O O O Si Si Si Si O O O O O O Si O Si Si Si O Si Si O O O Si O O O O O O O Hf O O Hf O O O Hf Hf O Hf O Hf Hf Hf Hf O Hf O O Hf O O O Hf Hf Hf O O O O O O O O O O O O Hf Hf O Hf Hf O O O Hf O O Hf O O O O O Hf O O O O O O Hf O O Hf O O O O Hf W O O W O O O O O Mg O Mg W Mg Mg O O O O W O O O O", "tags": "000000101001100110010111001110000001011111110011010100101011101010111111111211222211112211212122112222211112221211221211111121212122122122112222111111111111111111111111", "positions_angstrom": [[5.554, 1.892, 6.006], [6.562, 4.452, 5.498], [10.26, 9.547, 7.444], [0.335, 1.472, 8.562], [4.855, 10.169, 7.371], [3.696, 0.195, 5.03], [10.308, 3.532, 10.993], [0.95, 10.071, 5.117], [1.046, 9.537, 12.821], [6.982, 8.707, 7.472], [5.445, 3.518, 6.301], [2.78, 7.666, 13.052], [4.7, 1.375, 11.121], [2.313, 3.588, 5.934], [0.058, 5.784, 7.709], [3.431, 7.228, 9.269], [0.194, 7.141, 12.311], [0.138, 5.9, 6.095], [1.889, 1.726, 8.166], [3.922, 8.129, 11.967], [4.656, 7.613, 8.276], [2.058, 7.192, 8.443], [1.176, 7.989, 13.26], [8.159, 3.916, 9.366], [2.177, 0.62, 5.49], [10.296, 10.442, 8.772], [4.954, 4.458, 11.994], [1.996, 1.048, 11.724], [7.8, 3.39, 11.893], [8.821, 9.131, 5.413], [3.919, 3.954, 5.843], [5.776, 3.847, 7.89], [0.394, 7.495, 5.745], [2.238, 0.575, 7.099], [6.264, 9.827, 5.23], [5.51, 10.411, 11.124], [7.304, 8.705, 5.858], [3.11, 1.772, 10.79], [0.733, 6.433, 8.999], [8.593, 8.538, 11.391], [8.792, 10.416, 9.443], [6.306, 5.584, 9.916], [3.216, 8.276, 10.504], [1.286, 4.182, 11.17], [7.601, 5.665, 5.941], [6.919, 4.729, 8.694], [8.508, 10.142, 11.034], [4.669, 9.55, 12.219], [7.612, 5.646, 7.563], [3.795, 5.811, 9.956], [9.173, 5.46, 5.494], [9.7, 0.454, 11.817], [2.057, 3.175, 7.482], [10.387, 9.056, 5.901], [0.761, 9.921, 10.031], [5.102, 0.3, 5.887], [5.075, 5.652, 10.952], [5.566, 8.991, 8.236], [1.225, 5.423, 10.143], [0.755, 10.51, 11.56], [8.755, 4.118, 10.899], [7.103, 7.134, 5.404], [5.09, 7.015, 11.864], [1.957, 2.213, 5.068], [9.517, 7.199, 11.173], [1.336, 4.87, 5.584], [5.666, 9.592, 9.738], [8.821, 5.755, 11.219], [1.677, 4.475, 12.71], [10.168, 7.419, 9.699], [2.972, 1.316, 9.27], [7.055, 0.222, 11.536], [5.591, 2.825, 18.552], [8.533, 7.05, 15.44], [1.779, 9.725, 19.6], [1.936, 7.227, 22.493], [3.831, 7.023, 18.388], [9.533, 6.229, 17.873], [8.935, 5.862, 23.969], [10.686, 4.562, 23.598], [5.438, 1.978, 22.496], [5.438, 5.859, 23.965], [10.805, 5.474, 19.857], [8.979, 1.725, 20.327], [2.218, 8.329, 18.182], [5.438, 8.237, 18.888], [7.184, 9.811, 23.595], [7.188, 4.566, 23.596], [1.603, 6.565, 17.038], [7.252, 0.26, 19.902], [7.184, 8.338, 22.203], [9.062, 4.382, 20.002], [1.935, 1.976, 22.498], [1.688, 7.083, 19.895], [1.934, 8.667, 24.018], [8.933, 0.609, 23.973], [2.025, 1.365, 17.217], [8.988, 2.926, 18.558], [10.683, 9.813, 23.596], [3.686, 3.088, 22.212], [10.686, 3.088, 22.21], [8.932, 8.668, 24.015], [5.439, 3.418, 24.023], [3.666, 1.709, 18.37], [10.638, 1.483, 18.219], [5.412, 6.904, 20.432], [10.156, 8.495, 17.253], [5.432, 0.609, 23.968], [10.686, 8.338, 22.206], [3.685, 8.34, 22.206], [11.039, 4.252, 18.113], [8.935, 7.226, 22.491], [3.598, 5.577, 19.862], [3.279, 1.174, 15.617], [5.434, 7.227, 22.492], [3.687, 4.562, 23.598], [1.96, 1.566, 20.447], [1.936, 5.858, 23.966], [9.126, 9.681, 19.868], [7.185, 5.47, 19.847], [7.243, 4.067, 18.365], [5.273, 4.421, 19.823], [10.756, 0.488, 19.971], [1.7, 9.96, 16.823], [8.936, 3.419, 24.023], [3.901, 9.498, 18.315], [10.683, 5.81, 22.011], [5.458, 9.681, 20.301], [8.936, 1.976, 22.498], [5.446, 1.686, 20.287], [1.935, 3.416, 24.026], [3.678, 0.56, 22.012], [4.506, 2.563, 13.636], [3.686, 5.811, 22.012], [10.681, 0.56, 22.013], [3.671, 0.373, 19.913], [5.435, 8.667, 24.019], [7.183, 0.561, 22.012], [8.686, 8.098, 18.652], [8.918, 6.953, 20.324], [1.932, 0.608, 23.97], [7.187, 5.811, 22.008], [7.188, 3.089, 22.209], [3.684, 9.814, 23.596], [4.945, 1.569, 15.13], [2.616, 3.302, 10.743], [1.977, 4.561, 20.315], [8.693, 1.967, 14.907], [7.113, 9.361, 18.374], [7.021, 2.159, 14.254], [10.566, 5.18, 15.473], [9.223, 0.292, 15.19], [2.751, 4.78, 15.178], [3.556, 4.334, 13.386], [8.816, 2.84, 16.444], [6.12, 2.911, 12.484], [10.035, 6.741, 16.194], [0.86, 3.821, 14.327], [10.656, 9.623, 15.718], [9.884, 2.689, 13.848], [0.652, 7.922, 14.808], [3.314, 4.466, 17.902], [1.402, 2.931, 16.127], [1.931, 4.706, 16.821], [5.679, 0.023, 15.007], [5.487, 2.59, 16.526], [7.007, 6.875, 18.445], [7.278, 1.608, 18.439]]}, "run_times": ["melt and quench of 2 cells with the learned potential PET-MAD, 64 runs (168 atoms): 2,163 to 6,279 s each on 4 vCPUs (AMD EPYC, Intel Xeon).", "r²SCAN relaxation, 128 runs (168 atoms): 108 to 1,215 s each on 16 vCPUs (AMD EPYC, Intel Xeon).", "HSE06 single point, 4 runs (168 atoms): 489 to 774 s each on 16 vCPUs (AMD EPYC)."]}